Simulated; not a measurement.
{"series": "Loss of OiPr from Bi(OiPr)Z2 as a radical, in the gas", "what_changes": "the ligand Z, which stays", "about": "These values are gathered from the members' own records, and the series may have further members that aren't given here. A pair of members is compared in the methods that have both. The methods disagree on it if two put it in opposite orders, each by more than any stated margin, and it's otherwise too close to tell if one is within that margin. Signs are counted likewise. A percentage is null where the mean size is within the margin. Agreement between methods doesn't show that they're right.", "quantities": [{"quantity": "the reaction's enthalpy at 298 K, in kJ/mol", "methods_and_checks": ["Single points, in Gaussian bases, on PBE0-D3(BJ) structures, with shared vibrational and spin–orbit terms. CCSD(T) is in a triple-zeta basis, with MP2's correction to quadruple zeta. A member may never have been made. The check that follows covers only the members that are marked as within it. On 36 measured main-group bond enthalpies (nearly all to H, halogens or alkyls, and none of them to Ga or In), ωB97M-V is off by a mean of 10 kJ/mol (3.1%), and passes the marks that were set beforehand."], "members": [{"member": "BiH2(OiPr) (Z = H)", "ωB97M-V": 229.2, "PBE0-D3(BJ)": 221.8, "r²SCAN-D4": 218.1, "ωB97M(2)": 240.9, "CCSD(T)": 240.4}, {"member": "BiMe2(OiPr) (Z = Me)", "ωB97M-V": 253.4, "PBE0-D3(BJ)": 244.2, "r²SCAN-D4": 243.0, "ωB97M(2)": 265.6, "CCSD(T)": 265.0}, {"member": "BiCl2(OiPr) (Z = Cl)", "ωB97M-V": 256.7, "PBE0-D3(BJ)": 248.6, "r²SCAN-D4": 249.0, "ωB97M(2)": 272.2, "CCSD(T)": 271.2}, {"member": "Bi(OiPr)3 (Z = OiPr, isopropoxo)", "ωB97M-V": 278.0, "PBE0-D3(BJ)": 265.6, "r²SCAN-D4": 264.2, "ωB97M(2)": 287.8, "CCSD(T)": 289.2}], "agreement": {"margin": 4.0, "all methods": {"on_each_member's_sign": {"agree": 4, "disagree": 0}, "on_each_pair's_order": {"agree": 5, "disagree": 0, "too_close_to_tell": 1}}, "PBE0-D3(BJ) against ωB97M-V": {"on_each_member's_sign": {"agree": 4, "disagree": 0}, "on_each_pair's_order": {"agree": 5, "disagree": 0, "too_close_to_tell": 1}, "mean_difference": -9.27, "mean_absolute_difference_as_percent_of_the_mean_size": 3.6, "mean_absolute_difference_in_changes_between_members_as_percent_of_their_mean_size": 10.8}, "r²SCAN-D4 against ωB97M-V": {"on_each_member's_sign": {"agree": 4, "disagree": 0}, "on_each_pair's_order": {"agree": 5, "disagree": 0, "too_close_to_tell": 1}, "mean_difference": -10.8, "mean_absolute_difference_as_percent_of_the_mean_size": 4.2, "mean_absolute_difference_in_changes_between_members_as_percent_of_their_mean_size": 12.7}, "ωB97M(2) against ωB97M-V": {"on_each_member's_sign": {"agree": 4, "disagree": 0}, "on_each_pair's_order": {"agree": 5, "disagree": 0, "too_close_to_tell": 1}, "mean_difference": 12.3, "mean_absolute_difference_as_percent_of_the_mean_size": 4.8, "mean_absolute_difference_in_changes_between_members_as_percent_of_their_mean_size": 11.8}, "CCSD(T) against ωB97M-V": {"on_each_member's_sign": {"agree": 4, "disagree": 0}, "on_each_pair's_order": {"agree": 5, "disagree": 0, "too_close_to_tell": 1}, "mean_difference": 12.1, "mean_absolute_difference_as_percent_of_the_mean_size": 4.8, "mean_absolute_difference_in_changes_between_members_as_percent_of_their_mean_size": 6.9}}}, {"quantity": "the length of the bond that breaks, in Å", "methods_and_checks": ["Relaxed in PBE0-D3(BJ), in the DFT code. On 33 measured gas-phase bond lengths, PBE0-D3(BJ) is off by a mean of 0.009 Å (0.5%), and passes the marks that were set beforehand."], "members": [{"member": "BiH2(OiPr) (Z = H)", "PBE0-D3(BJ)": 2.062}, {"member": "BiMe2(OiPr) (Z = Me)", "PBE0-D3(BJ)": 2.085}, {"member": "BiCl2(OiPr) (Z = Cl)", "PBE0-D3(BJ)": 2.021}, {"member": "Bi(OiPr)3 (Z = OiPr, isopropoxo)", "PBE0-D3(BJ)": 2.053}]}]}